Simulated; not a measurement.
{"formula": "La2Ag2Al3", "space_group": "Cmcm", "property": "orbital make-up of the electronic states", "method": {"name": "r²SCAN, with Löwdin's projections of the states", "program": "our DFT code", "known_error": "In our tests on 61 crystals, our DFT code and VASP agreed within 0.05 eV on a centre and 1 point on a share nine times in ten, but another choice of orbitals often changes a share by 10 to 60% of itself, and typically moves a centre by 0.1 eV, or by 0.3 for an early metal's d and 0.7 for a metal's p."}, "notes": ["Our DFT code projects the states on free atoms' orbitals, made orthogonal by Löwdin's method, and our own script averages over energy, so counts and shares are approximate.", "A shell's centre is the mean energy of the middle 80% of its filled states, over all its element's atoms, and its marks are the means around their 10% and 90% points. Its count includes its share of the bonds, so a formally empty shell has one too.", "Energies are from the Fermi level, and states are counted down to −12 eV, or −17 for La 5d and Al 3p. A shell may have gaps between its marks, so its centre is a mean and needn't be a level. Weight in a distant band can pull a mark far out, and the centre too.", "Densities of states are of both spins, and are converged to about 5%, except beside narrow peaks and in dips. Those at the Fermi level are averaged over about 0.1 eV, so beside a steep edge they take in its tail.", "The rest of the states lies in shells that aren't named, such as most elements' outer s, or in no orbital, as between the atoms. Most metals' empty p shells aren't projected on, so their neighbours' counts and shares take in part of that weight.", "The d shell of La is wide enough to take in part of the neighbours' states, so its weight in the filled states and at the Fermi level can be too high.", "The f shell of La is empty in the free atom, so its count is mixed in from other states, and its weight in the filled states and at the Fermi level depends much on the projection."], "caution": "The crystal's structure or ground state is in some doubt; see the notes after the results.", "values": {"filled_shells": {"La 5d": {"electrons_per_atom": 2.2, "centre_eV": -1.74, "lower_mark_eV": -5.5, "upper_mark_eV": -0.2}, "La 4f": {"electrons_per_atom": 0.1, "centre_eV": -1.35, "lower_mark_eV": -4.9, "upper_mark_eV": -0.1}, "Ag 4d": {"electrons_per_atom": 9.7, "centre_eV": -5.06, "lower_mark_eV": -5.7, "upper_mark_eV": -4.2}, "Al 3p": {"electrons_per_atom": 2.3, "centre_eV": -1.91, "lower_mark_eV": -5.4, "upper_mark_eV": -0.3}}, "states_at_the_fermi_level_per_eV_per_atom": 0.71, "mean_states_per_eV_per_atom_in_ranges_from_the_fermi_level": {"−1.5 to 0 eV": 0.7, "−0.3 to 0 eV": 0.8, "0 to 0.3 eV": 0.72, "0 to 1.5 eV": 0.46}, "shares_at_the_fermi_level_percent": {"Al 3p": 43, "La 5d": 41, "Ag 4d": 4, "La 4f": 3, "the rest": 8}, "states_at_the_fermi_level_per_eV_per_atom_of_its_element": {"La 5d": 1.01, "La 4f": 0.08, "Ag 4d": 0.1, "Al 3p": 0.71}}, "structure": {"cell": {"a": 4.555, "b": 19.44, "c": 7.475}, "sites": [["La", "4c", 0, 0.0568, 0.25], ["La", "4c", 0, 0.8418, 0.25], ["Ag", "8f", 0, 0.311, 0.5566], ["Al", "4c", 0, 0.2247, 0.25], ["Al", "8f", 0, 0.4414, 0.0767]], "relaxed_in": "r²SCAN", "starting_structure": "a calculated one from the Alexandria database"}, "ground_state": {"method": "r²SCAN", "program": "our DFT code", "energy_above_hull_meV_per_atom": 81, "magnetic_order": "ferromagnetic", "kind_of_order_is_decided_in_this_method": false}, "notes_on_the_results": {"notes": ["Within 1.5 eV of the Fermi level the density of states, per eV and atom and averaged over about 0.1 eV, is highest (0.94) at −0.50 eV. It stays above half of that from −1.53 to +0.42 eV, which reaches beyond those 1.5 eV. Within 1.5 eV of the Fermi level it is lowest (0.19) at +0.75 eV.", "The remaining notes are on the crystal's structure and ground state.", "The magnetic order is undecided, since the lowest states are too close to rank with confidence. DFT often gives a metal weak moments that the real one lacks, so this one's may not be real."]}, "run_times": {"this_property": ["Our DFT code, r²SCAN single point with density of states (14 atoms, 320 k-points, 2,025-point k-mesh for the density of states, spin-polarised): 2.8 min on 16 vCPUs (Intel Xeon)."]}}